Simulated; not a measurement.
{"formula": "SrCuSi4O10", "space_group": "P4/ncc", "property": "band gap and magnetic moments under pressure", "method": {"name": "r²SCAN, from cells of slightly less and more volume with the shape and atoms relaxed, at 0 K", "program": "dft", "known_error": "In our tests of r²SCAN on nine mostly stiff crystals without moments, the gap's dE/d ln V was on average 1.0 eV from the measured one and its dE/dP 7 meV per GPa, though a soft crystal's error per GPa can be many times that, and those tests say nothing of a magnet's slopes."}, "notes": ["The remaining notes are on the crystal's structure and ground state.", "r²SCAN can choose the wrong magnetic order, or give one to a crystal that really has none."], "caution": "Some of these results are doubtful; see the notes after them.", "structure": {"origin_choice": 2, "cell": {"a": 7.378, "c": 15.669}, "sites": [["Sr", "4b", 0.75, 0.25, 0], ["Cu", "4c", 0.25, 0.25, 0.0887], ["Si", "16g", 0.008, 0.069, 0.3495], ["O", "8f", 0.5341, 0.4659, 0.25], ["O", "16g", -0.0013, 0.2132, 0.8695], ["O", "16g", 0.0158, 0.1356, 0.0863]], "relaxed_in": "r²SCAN", "starting_structure": "a measured one from the Crystallography Open Database"}, "values": {"gap_slope_with_pressure_meV_per_GPa": 9.8, "gap_slope_with_log_volume_eV": -0.94, "least_direct_gap_slope_with_log_volume_eV": -2.61, "log_moment_slope_with_log_volume": 0.03, "hydrostatic_bulk_modulus_GPa": 95.6}, "ground_state": {"method": "r²SCAN", "program": "dft", "energy_above_hull_meV_per_atom": 5, "band_gap_eV": 2.16, "magnetic_order": "ferromagnetic", "kind_of_order_is_decided_in_this_method": false}, "notes_on_the_results": {"notes": ["With 2% less and more volume (steps of 0.02 in ln V), and the shape and atoms relaxed, in the same magnetic order, the pressure changes by +2.02 and −1.80 GPa, which is a bulk modulus of 95.6 GPa. Each 1% of volume changes a by 0.18% and c by 0.64%.", "The r²SCAN gap changes by +18 meV when squeezed and by −19 meV when stretched, so dE/d ln V is −0.94 eV and dE/dP is 9.8 meV per GPa.", "The least direct gap changes by +49 meV when squeezed and by −55 meV when stretched, so its dE/d ln V is −2.61 eV and its dE/dP is 27.4 meV per GPa.", "The integral of the spin density's size, which is 0.07 μB per atom, changes by −0.05% when squeezed and by +0.05% when stretched, so d ln m/d ln V is 0.03. The net moment doesn't change.", "A slope of under 1 eV in the volume is within the method's error, so even its sign is unsure.", "The remaining notes are on the crystal's structure and ground state.", "The magnetic order is undecided, since the lowest states are too close to rank with confidence.", "Without a U, the gap in r²SCAN of a compound with moments on an open d shell can be several times too narrow."]}, "run_times": {"this_property": ["r²SCAN relaxation in a fixed cell, 5 runs (64 atoms, 75 k-points, spin-polarised): from 62 s (2 steps) to 1.9 min (5 steps) on 16 vCPUs (AMD EPYC), summing to 7.4 min.", "r²SCAN single point with band energies, 3 runs (64 atoms, 75 k-points, bands at 19 k-points, spin-polarised): 57 to 66 s each on 16 vCPUs (AMD EPYC), summing to 3.1 min.", "Together these used 2.8 vCPU-hours."]}}